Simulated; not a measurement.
{"formula": "AuSi", "space_group": "C2/m", "property": "orbital make-up of the electronic states", "method": {"name": "r²SCAN, with Löwdin's projections of the states", "program": "our DFT code", "known_error": "In our tests on 61 crystals, our DFT code and VASP agreed within 0.05 eV on a centre and 1 point on a share nine times in ten, but another choice of orbitals often changes a share by 10 to 60% of itself, and typically moves a centre by 0.1 eV, or by 0.3 for an early metal's d and 0.7 for a metal's p."}, "notes": ["Our DFT code projects the states on free atoms' orbitals, made orthogonal by Löwdin's method, and our own script averages over energy, so counts and shares are approximate.", "A shell's centre is the mean energy of the middle 80% of its filled states, over all its element's atoms, and its marks are the means around their 10% and 90% points. Its count includes its share of the bonds, so a formally empty shell has one too.", "Energies are from the Fermi level, and states are counted down to −12 eV, or −17 for Si 3p. A shell may have gaps between its marks, so its centre is a mean and needn't be a level. Weight in a distant band can pull a mark far out, and the centre too.", "Densities of states are of both spins, and are converged to about 5%, except beside narrow peaks and in dips. Those at the Fermi level are averaged over about 0.1 eV, so beside a steep edge they take in its tail.", "The rest of the states lies in shells that aren't named, such as most elements' outer s, or in no orbital, as between the atoms. Most metals' empty p shells aren't projected on, so their neighbours' counts and shares take in part of that weight.", "These states are calculated without spin–orbit coupling, which would split Au 5d."], "values": {"filled_shells": {"Au 5d": {"electrons_per_atom": 9.6, "centre_eV": -5.39, "lower_mark_eV": -7.3, "upper_mark_eV": -3.7}, "Si 3p": {"electrons_per_atom": 2.9, "centre_eV": -4.21, "lower_mark_eV": -8.4, "upper_mark_eV": -1.1}}, "states_at_the_fermi_level_per_eV_per_atom": 0.079, "mean_states_per_eV_per_atom_in_ranges_from_the_fermi_level": {"−1.5 to 0 eV": 0.26, "−0.3 to 0 eV": 0.11, "0 to 0.3 eV": 0.054, "0 to 1.5 eV": 0.23}, "shares_at_the_fermi_level_percent": {"Si 3p": 54, "Au 5d": 11, "the rest": 34}, "states_at_the_fermi_level_per_eV_per_atom_of_its_element": {"Au 5d": 0.018, "Si 3p": 0.085}}, "structure": {"cell": {"a": 7.151, "b": 4.702, "c": 4.847, "beta": 112.48}, "sites": [["Au", "4i", 0.2356, 0, 0.3294], ["Si", "4i", 0.3202, 0, 0.885]], "relaxed_in": "r²SCAN", "starting_structure": "a calculated one from the Alexandria database"}, "ground_state": {"method": "r²SCAN", "program": "our DFT code", "energy_above_hull_meV_per_atom": 0, "magnetic_order": "none"}, "notes_on_the_results": {"notes": ["Within 1.5 eV of the Fermi level the density of states, per eV and atom and averaged over about 0.1 eV, is highest (0.48) at +1.30 eV. Within 1.5 eV of the Fermi level it is lowest (0.048) at +0.20 eV."]}, "run_times": {"this_property": ["Our DFT code, r²SCAN single point with density of states (4 atoms, 648 k-points, 4,335-point k-mesh for the density of states): 14 s on 16 vCPUs (AMD EPYC)."]}}